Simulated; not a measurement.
{"formula": "Ag3RuF8", "space_group": "C222", "property": "magnetic moments under pressure", "method": {"name": "r²SCAN, from cells of slightly less and more volume with the shape and atoms relaxed, at 0 K", "program": "dft", "known_error": "In our tests of r²SCAN on three strongly magnetic metals, the net moment's fall with pressure was within 12% of the measured one in two of them, but three times too small in YFe₂, and in 29 crystals whose d ln m/d ln V was 1 or more, another meta-GGA found no magnetic order in half, and typically differed by a factor of two in the rest."}, "notes": ["The remaining notes are on the crystal's structure and ground state.", "Without a U, r²SCAN can turn an insulating oxide or halide with moments into a metal.", "r²SCAN can give a metal moments that are too large, or that the real one lacks, and can choose the wrong order."], "caution": "Some of these results are doubtful; see the notes after them.", "structure": {"cell": {"a": 5.62, "b": 10.863, "c": 7.105}, "sites": [["Ag", "2a", 0, 0, 0], ["Ag", "4k", 0.25, 0.25, 0.7648], ["Ru", "2d", 0, 0, 0.5], ["F", "4g", 0, 0.1938, 0], ["F", "4h", 0, 0.1752, 0.5], ["F", "8l", 0.2317, 0.0069, 0.6939]], "relaxed_in": "r²SCAN", "starting_structure": "a calculated one from the Alexandria database"}, "values": {"log_moment_slope_with_log_volume": 0.44, "hydrostatic_bulk_modulus_GPa": 14.9}, "ground_state": {"method": "r²SCAN", "program": "dft", "energy_above_hull_meV_per_atom": 80, "magnetic_order": "antiferromagnetic"}, "notes_on_the_results": {"notes": ["With 2% less and more volume (steps of 0.02 in ln V), and the shape and atoms relaxed, in the same magnetic order, the pressure changes by +0.33 and −0.27 GPa, which is a bulk modulus of 14.9 GPa. Each 1% of volume changes a by 0.85%, b by 0.15% and c by 0.00%.", "The integral of the spin density's size, which is 0.25 μB per atom, changes by −0.92% when squeezed and by +0.85% when stretched, so d ln m/d ln V is 0.44.", "In this method a strain lowers the structure's energy, so it is mechanically unstable, and these results are for it with its symmetry kept.", "The remaining notes are on the crystal's structure and ground state.", "The ground state leaves out spin–orbit coupling, which is strong on Ru, and can change or remove the moments, and with them the order and any gap."]}, "run_times": {"this_property": ["r²SCAN relaxation in a fixed cell, 8 runs (24 atoms, 210 k-points, spin-polarised): from 86 s (1 step) to 4.2 min (5 steps) on 16 vCPUs (AMD EPYC), summing to 21 min."]}}